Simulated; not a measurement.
{"formula": "Zn2CoF6", "space_group": "C2/c", "property": "relaxed structure and formation energy", "method": {"name": "r²SCAN+U (U = 2.3 eV on Co)", "program": "dft", "known_error": "On oxides and halides with a U in our tests, it missed measured formation enthalpies by 0.03 eV per atom and volumes by 1% on average. Its competing phases and elements may have used any of our builds. Put on one zero, their energies agreed within 0.13 meV per atom in nine of ten, but about one magnetic run in fifty ended in another state."}, "notes": ["A learned potential took the relaxation's first steps, and DFT finished it. No distortion of lower symmetry was looked for, except any that an order of spins or orbitals brings, so the crystal may be unstable against one.", "The hull is built from a list of measured and predicted phases of these elements, in the same method. Most of those were relaxed by a learned potential and then loosely by DFT, which in a few left the potential's cell as it was.", "The energies of the metals with a U, and of O₂, F₂ and Cl₂, each have a shift that is fitted to measured formation enthalpies.", "In our tests on fluorides of Cr and Co, the method favoured the metal's higher valence by about 0.2 eV per metal atom, which bears on the energy above the hull.", "A label such as F1 counts that element's sites, in the structure's order.", "The formation energy is relative to hcp Zn, Co's fitted energy and F₂'s fitted energy.", "Our list of phases has no other structure of this formula, so none was compared.", "Its gap is called direct or indirect in the zone of the magnetic cell, which is twice as large as the crystal's primitive cell and folds its bands.", "In our tests on five chlorides and bromides, the gap in r²SCAN with a U was up to 1.5 eV too narrow. We have tested no fluoride, whose gap may be several eV too narrow.", "r²SCAN+U can choose the wrong magnetic order, or give one to a crystal that really has none."], "caution": "Some of these results are doubtful; see the notes after them.", "values": {"formation_energy_eV_per_atom": -2.44, "energy_above_hull_meV_per_atom": 84, "band_gap_eV": 3.55, "gap_is_direct": true, "least_direct_gap_eV": 3.55, "density_g_per_cm3": 4.87, "volume_Å3_per_atom": 11.5, "magnetic_order": "antiferromagnetic", "kind_of_order_is_decided_in_this_method": false, "net_moment_μB_per_formula_unit": 0.0, "dimensions_of_bonding": 3, "is_polar": false, "nearest_neighbours_Å": {"Zn–F": 1.95, "Co–F": 1.97}, "neighbours": {"Zn": "7 F at 1.95 to 2.37 Å", "Co": "6 F (2 at 1.97, 2 at 2.06 and 2 at 2.13 Å) [CoF₆ octahedron, angles 80 to 106°]", "F1": "3 Zn (1 at 1.98, 1 at 2.03 and 1 at 2.24 Å)", "F2": "2 Zn at 1.95 and 2.22 Å and 1 Co at 1.97 Å", "F3": "2 Co at 2.06 and 2.13 Å and 2 Zn at 2.10 and 2.37 Å"}, "shortest_distances_of_other_pairs_Å": {"Zn–Zn": 3.17, "Co–Co": 3.2, "Zn–Co": 3.39}, "lowest_mixture_of_other_formulas": [{"formula": "ZnF2", "space_group": "P4_2/mnm", "share_of_atoms": 0.667, "formation_energy_eV_per_atom": -2.605, "structure_is_from": "the Materials Project"}, {"formula": "CoF2", "space_group": "P4_2/mnm", "share_of_atoms": 0.333, "formation_energy_eV_per_atom": -2.363, "structure_is_from": "the Materials Project"}], "energy_above_that_mixture_meV_per_atom": 84}, "structure": {"cell": {"a": 8.639, "b": 9.954, "c": 5.022, "beta": 106.59}, "sites": [["Zn", "8f", 0.1704, 0.0968, -0.0009], ["Co", "4e", 0, 0.4004, 0.25], ["F", "8f", 0.0989, 0.0884, 0.5885], ["F", "8f", 0.1378, 0.2813, 0.1016], ["F", "8f", 0.1478, 0.4521, 0.6359]], "relaxed_in": "r²SCAN+U (U = 2.3 eV on Co)", "before_relaxation": {"source": "a calculated one from the Alexandria database", "space_group": "C2/c", "cell": {"a": 8.96, "b": 10.013, "c": 5.146, "beta": 105.64}, "sites": [["Zn", "8f", 0.1789, 0.0957, 0.0027], ["Co", "4e", 0, 0.4005, 0.25], ["F", "8f", 0.1069, 0.082, 0.6032], ["F", "8f", 0.1358, 0.2789, 0.104], ["F", "8f", 0.1402, 0.4509, 0.6297]]}}, "notes_on_the_results": {"notes": ["Through its 7 F, Zn shares edges with 5 Zn and 2 Co, and corners with 2 Co. Through its 6 F, Co shares edges with 4 Zn and 2 Co, and corners with 4 Zn.", "The magnetic order is undecided, since the lowest states are too close to rank with confidence.", "The gap depends on the order: in r²SCAN+U and on the same k-points, another state, with a net moment of 3.0 μB per formula unit, has a gap that is 0.08 eV narrower.", "Occupations of the d shells' natural orbitals, out of 1 for each spin, with U = 2.3 eV on Co: Co, majority 1.00 × 5 and minority 1.00 × 2, 0.09, 0.08, 0.03.", "The electrons with a U may settle in several states, and this is the lowest that a search found in this cell."]}, "run_times": {"relaxation_and_ground_state": ["The learned potential PET-OMat, first guess at the structure, which DFT may not use (18 atoms): 8 s on 4 vCPUs (AMD EPYC).", "r²SCAN+U single point, 10 runs: from 9 s (18 atoms, 48 k-points, light settings) to 28 s (36 atoms, 12 k-points, spin-polarised, light settings) on 4 vCPUs (AMD EPYC), summing to 2.9 min.", "r²SCAN+U single point, 10 runs (spin-polarised): from 9 s (36 atoms, 24 k-points, light settings) to 28 s (36 atoms, 96 k-points) on 16 vCPUs (AMD EPYC), summing to 2.4 min.", "r²SCAN+U search for the lowest filling of the orbitals, 2 runs (spin-polarised, light settings): 40 s (36 atoms, 6 k-points) and 69 s (18 atoms, 12 k-points) on 4 vCPUs (AMD EPYC).", "r²SCAN+U relaxation, 2 runs (18 atoms, 48 k-points, spin-polarised): 9 s (2 steps) and 19 s (8 steps) on 16 vCPUs (AMD EPYC).", "r²SCAN+U single point with band energies, 2 runs (36 atoms, 96 k-points, spin-polarised): 38 s (bands at 11 k-points) and 72 s (bands at 76 k-points) on 16 vCPUs (AMD EPYC).", "Together these used 94 vCPU-minutes."]}}